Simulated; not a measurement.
{"formula": "Mg4RhCu", "space_group": "I422", "property": "surface energy and work function", "of": {"face": "(1 0 0)", "terminations": ["RhCu, with 2 Mg at 1.11 Å beneath it as cut", "2 Mg, with 2 Mg at 0.94 Å beneath it as cut"]}, "method": {"name": "r²SCAN on a slab", "program": "dft", "known_error": "In our r²SCAN tests, work functions were 0.2 eV too low on average and up to 0.7 (37 faces of 16 crystals), and five elements' mean surface energies within 21% of measurement; compounds' are untested."}, "notes": ["The surface stress is rough: in our test on one face of a metal, it went from 0.8 to 1.9 N/m with the mesh and the thickness.", "The cut breaks 29.3 Mg–Mg (3.14 to 3.49 Å), 11.7 Mg–Cu (2.69 Å) and 11.7 Mg–Rh (2.69 Å) bonds per nm², for the two new faces together.", "The slab's two sides differ, so its energy and stress are their means, and any pair of numbers is in the order of the terminations.", "The slab is bare and stoichiometric. A learned potential (PET-OMat) chose its cut and starting positions, from which r²SCAN relaxed it, with its middle held. A reconstruction may have been missed, and no other thickness was tried."], "values": {"mean_surface_energy_J_per_m2": 1.3, "work_function_eV": [4.14, 3.52], "mean_tensile_surface_stress_averaged_over_directions_N_per_m": 0.8, "outer_atoms_move_out_from_slab_middle_A": [{"Rh": -0.2, "Cu": -0.06}, {"Mg": -0.04}]}, "structure": {"cell": {"a": 6.31, "c": 5.401}, "sites": [["Mg", "8j", 0.1757, 0.6757, 0.25], ["Rh", "2a", 0, 0, 0], ["Cu", "2b", 0, 0, 0.5]], "relaxed_in": "r²SCAN", "starting_structure": "a guess, made by putting other elements into another crystal's structure, and relaxing or resizing it with learned potentials", "slab": {"atoms": 30, "thickness_A": 15.8, "surface_cell": {"a": 5.4, "b": 6.31, "gamma": 90.0}}}, "ground_state": {"method": "r²SCAN", "program": "dft", "energy_above_hull_meV_per_atom": 0, "magnetic_order": "none"}, "notes_on_the_results": {"notes": ["Another cut of this face gives 1.31 J/m²."]}, "run_times": {"this_property": ["The learned potential PET-OMat, first guess at the structure, which DFT may not use (6 atoms): 20 s on 4 vCPUs (Intel Xeon).", "The learned potential PET-OMat, screening and relaxations of candidate slabs, 3 runs (at most 112 atoms): from 76 s (1 face) to 2.1 min (13 faces) on 16 vCPUs, summing to 4.7 min.", "r²SCAN relaxation in a fixed cell, 6 runs (cell with vacuum, 4 steps): from 30 s (48 atoms, 35 k-points) to 3.5 min (60 atoms, 21 k-points) on 16 vCPUs, summing to 7.4 min.", "r²SCAN single point, 9 runs: from 19 s to 2.2 min (both of those: 12 atoms, 1,050 k-points) on 16 vCPUs, summing to 12 min.", "r²SCAN single point, 3 runs (6 atoms): from 2.0 min (1,890 k-points) to 2.1 min (1,815 k-points) on 4 vCPUs (Intel Xeon), summing to 6.1 min.", "Together these used 6.8 vCPU-hours.", "These runs were for 6 cuts of its faces together."]}}